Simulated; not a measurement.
{"formula": "Sr2IrPtAl4", "space_group": "Amm2", "property": "orbital make-up of the electronic states", "method": {"name": "r²SCAN, with Löwdin's projections of the states", "program": "our DFT code", "known_error": "In our tests on 61 crystals, our DFT code and VASP agreed within 0.05 eV on a centre and 1 point on a share nine times in ten, but another choice of orbitals often changes a share by 10 to 60% of itself, and typically moves a centre by 0.1 eV, or by 0.3 for an early metal's d and 0.7 for a metal's p."}, "notes": ["Our DFT code projects the states on free atoms' orbitals, made orthogonal by Löwdin's method, and our own script averages over energy, so counts and shares are approximate.", "A shell's centre is the mean energy of the middle 80% of its filled states, over all its element's atoms, and its marks are the means around their 10% and 90% points. Its count includes its share of the bonds, so a formally empty shell has one too.", "Energies are from the Fermi level, and states are counted down to −12 eV, or −17 for Al 3p. A shell may have gaps between its marks, so its centre is a mean and needn't be a level. Weight in a distant band can pull a mark far out, and the centre too.", "Densities of states are of both spins, and are converged to about 5%, except beside narrow peaks and in dips. Those at the Fermi level are averaged over about 0.1 eV, so beside a steep edge they take in its tail.", "The rest of the states lies in shells that aren't named, such as most elements' outer s, or in no orbital, as between the atoms. Most metals' empty p shells aren't projected on, so their neighbours' counts and shares take in part of that weight.", "The empty d shell of Sr is projected on for the shares, and not for the counts.", "The d shell of Sr is wide enough to take in part of the neighbours' states, so its weight at the Fermi level can be too high.", "These states are calculated without spin–orbit coupling, which would split Ir 5d and Pt 5d."], "values": {"filled_shells": {"Ir 5d": {"electrons_per_atom": 8.4, "centre_eV": -2.81, "lower_mark_eV": -4.6, "upper_mark_eV": -1.3}, "Pt 5d": {"electrons_per_atom": 9.1, "centre_eV": -3.98, "lower_mark_eV": -5.5, "upper_mark_eV": -2.5}, "Al 3p": {"electrons_per_atom": 2.4, "centre_eV": -2.91, "lower_mark_eV": -6.6, "upper_mark_eV": -0.5}}, "states_at_the_fermi_level_per_eV_per_atom": 0.46, "mean_states_per_eV_per_atom_in_ranges_from_the_fermi_level": {"−1.5 to 0 eV": 0.51, "−0.3 to 0 eV": 0.44, "0 to 0.3 eV": 0.45, "0 to 1.5 eV": 0.36}, "shares_at_the_fermi_level_percent": {"Al 3p": 46, "Sr 4d": 25, "Ir 5d": 11, "Pt 5d": 5, "the rest": 13}, "states_at_the_fermi_level_per_eV_per_atom_of_its_element": {"Sr 4d": 0.46, "Ir 5d": 0.4, "Pt 5d": 0.17, "Al 3p": 0.42}}, "structure": {"cell": {"a": 7.336, "b": 4.227, "c": 11.506}, "sites": [["Sr", "2a", 0, 0, 0], ["Sr", "2b", 0.5, 0, 0.0972], ["Ir", "2a", 0, 0, 0.267], ["Pt", "2b", 0.5, 0, 0.829], ["Al", "4c", 0.1849, 0, 0.7323], ["Al", "4c", 0.3088, 0, 0.364]], "relaxed_in": "r²SCAN", "starting_structure": "a calculated one from the Open Quantum Materials Database"}, "ground_state": {"method": "r²SCAN", "program": "our DFT code", "energy_above_hull_meV_per_atom": 0, "magnetic_order": "none"}, "notes_on_the_results": {"notes": ["Within 1.5 eV of the Fermi level the density of states, per eV and atom and averaged over about 0.1 eV, is highest (0.69) at −0.75 eV. It stays above half of that from −1.78 to +0.88 eV, which reaches beyond those 1.5 eV. Within 1.5 eV of the Fermi level it is lowest (0.21) at +1.45 eV."]}, "run_times": {"this_property": ["Our DFT code, r²SCAN single point with density of states, 2 runs (8 atoms, 405 k-points, 2,601-point k-mesh for the density of states): 38 to 45 s each on 16 vCPUs (AMD EPYC).", "Of these, the runs added for the analysis of the shells (methods run: r²SCAN) used 10 vCPU-minutes.", "Of these, the runs added for the analysis of the Fermi level (methods run: r²SCAN) used 12 vCPU-minutes.", "A calculation may also rest on runs that weren't added for it."]}}